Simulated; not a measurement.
{"formula": "C13H9ClOS", "space_group": "P2_1", "property": "Bader charges", "method": {"name": "r²SCAN+rVV10, with Bader's analysis of the density", "program": "our DFT code", "known_error": "In our tests on over 100 crystals, our DFT code's and VASP's mean charges of an element differed by 0.01 e in the median, and by about 0.3 e at most, in perchlorates, where our DFT code's match a calculation with all the electrons."}, "notes": ["Sites are numbered by element in the order of the structure's list, and are given only where an element's atoms differ by 0.05 e or more.", "A Bader charge is not an oxidation state: in a salt it's usually smaller, and in an alloy it also counts how the atoms share the space.", "Our own script averages the atoms' charges, and gives any maximum of the density on a bond between two like atoms of a non-metal or metalloid to those atoms.", "The remaining notes are on the crystal's structure and ground state.", "In a crystal of molecules, the gap in r²SCAN+rVV10 was typically 35 to 45% narrower than by G₀W₀ in our tests."], "structure": {"cell": {"a": 5.825, "b": 4.819, "c": 19.216, "beta": 94.89}, "sites": [["C", "2a", 0.0163, 0.0308, 0.423], ["C", "2a", 0.007, 0.4521, 0.8751], ["C", "2a", 0.0423, 0.2182, 0.6763], ["C", "2a", 0.1157, 0.3354, 0.6151], ["C", "2a", 0.1704, 0.8033, 0.3017], ["C", "2a", 0.136, 0.8641, 0.7692], ["C", "2a", 0.1925, 0.0254, 0.716], ["C", "2a", 0.2249, 0.1114, 0.3993], ["C", "2a", 0.2309, 0.4913, 0.8589], ["C", "2a", 0.3032, 1, 0.3389], ["C", "2a", 0.2815, 0.1338, 0.9401], ["C", "2a", 0.3096, 0.692, 0.8082], ["C", "2a", 0.3862, 0.3061, 0.8965], ["H", "2a", 0.0396, 0.3564, 0.2162], ["H", "2a", 0.0426, 0.6208, 0.53], ["H", "2a", 0.1481, 0.059, 0.1452], ["H", "2a", 0.2311, 0.7203, 0.2542], ["H", "2a", 0.2793, 0.2715, 0.5972], ["H", "2a", 0.369, 1.0141, 0.7016], ["H", "2a", 0.3571, -0.0287, 0.9733], ["H", "2a", 0.4632, 0.0709, 0.3204], ["H", "2a", 0.4329, 0.7976, 0.1114], ["O", "2a", 0.4827, 0.2095, 0.2002], ["S", "2a", -0.0101, 0.1933, 0.9349], ["Cl", "2a", 0.3898, 0.3614, 0.4455]], "relaxed_in": "r²SCAN+rVV10", "starting_structure": "a measured one from the Crystallography Open Database"}, "values": {"mean_charges_e": {"C": 0.03, "H": 0.09, "O": -1.2, "S": 0.28, "Cl": -0.25}, "charges_of_unlike_sites_e": {"C1": 0.01, "C2": -0.31, "C3": 0.01, "C4": -0.04, "C5": -0.02, "C6": -0.04, "C7": -0.04, "C8": 0.03, "C9": 0.01, "C10": 0.02, "C11": -0.28, "C12": 0.99, "C13": 0.01, "H1": 0.07, "H2": 0.09, "H3": 0.16, "H4": 0.07, "H5": 0.07, "H6": 0.07, "H7": 0.11, "H8": 0.1, "H9": 0.07}, "mean_basin_volumes_Å3": {"C": 10.7, "H": 6.1, "O": 18.6, "S": 24.8, "Cl": 28.9}}, "ground_state": {"method": "r²SCAN+rVV10", "program": "our DFT code", "energy_above_hull_meV_per_atom": 230, "magnetic_order": "none"}, "notes_on_the_results": {"notes": ["The remaining notes are on the crystal's structure and ground state.", "Its volume ends 7% smaller than in the measured structure from which it began. The calculation leaves out thermal and zero-point expansion."]}, "run_times": {"this_property": ["Our DFT code, r²SCAN+rVV10 single point with Bader charges (50 atoms, 84 k-points): 22 s on 16 vCPUs (AMD EPYC)."]}}